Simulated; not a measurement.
{"formula": "Cs5Rb2Au5", "space_group": "C2/m", "property": "orbital make-up of the electronic states", "method": {"name": "r²SCAN, with Löwdin's projections of the states", "program": "our DFT code", "known_error": "In our tests on 61 crystals, our DFT code and VASP agreed within 0.05 eV on a centre and 1 point on a share nine times in ten, but another choice of orbitals often changes a share by 10 to 60% of itself, and typically moves a centre by 0.1 eV, or by 0.3 for an early metal's d and 0.7 for a metal's p."}, "notes": ["Our DFT code projects the states on free atoms' orbitals, made orthogonal by Löwdin's method, and our own script averages over energy, so counts and shares are approximate.", "A shell's centre is the mean energy of the middle 80% of its filled states, over all its element's atoms, and its marks are the means around their 10% and 90% points. Its count includes its share of the bonds, so a formally empty shell has one too.", "Energies are from the Fermi level, and states are counted down to −12 eV, or −17 for Cs 5p and Rb 4p. A shell may have gaps between its marks, so its centre is a mean and needn't be a level. Weight in a distant band can pull a mark far out, and the centre too.", "Densities of states are of both spins, and are converged to about 5%, except beside narrow peaks and in dips. Those at the Fermi level are averaged over about 0.1 eV, so beside a steep edge they take in its tail.", "The empty d shells of Cs and Rb aren't projected on, though those of Ca, Sr and Ba are. So the other atoms' figures take in part of that weight, and can read up to about a fifth higher than they would beside one of those three.", "These states are calculated without spin–orbit coupling, which would split Au 5d, Cs 5p and Rb 4p."], "caution": "Some of these results are doubtful; see the notes after them.", "structure": {"cell": {"a": 16.785, "b": 4.932, "c": 14.835, "beta": 106.04}, "sites": [["Cs", "2a", 0, 0, 0], ["Cs", "4i", 0.1587, 0, 0.5489], ["Cs", "4i", 0.2411, 0, 0.849], ["Rb", "4i", 0.464, 0, 0.716], ["Au", "2d", 0, 0.5, 0.5], ["Au", "4i", 0.1892, 0, 0.308], ["Au", "4i", 0.3813, 0, 0.0778]], "relaxed_in": "r²SCAN", "starting_structure": "a calculated one from the Alexandria database"}, "values": {"filled_shells": {"Cs 5p": {"electrons_per_atom": 6.0, "centre_eV": -10.65, "lower_mark_eV": -10.9, "upper_mark_eV": -10.5}, "Rb 4p": {"electrons_per_atom": 6.0, "centre_eV": -13.19, "lower_mark_eV": -13.2, "upper_mark_eV": -13.1}, "Au 5d": {"electrons_per_atom": 9.9, "centre_eV": -4.15, "lower_mark_eV": -4.2, "upper_mark_eV": -4.1}}, "states_at_the_fermi_level_per_eV_per_atom": 0.63, "mean_states_per_eV_per_atom_in_ranges_from_the_fermi_level": {"−1.5 to 0 eV": 0.11, "−0.3 to 0 eV": 0.49, "0 to 0.3 eV": 0.69, "0 to 1.5 eV": 0.78}, "shares_at_the_fermi_level_percent": {"the rest": 100}, "states_at_the_fermi_level_per_eV_per_atom_of_its_element": {"Au 5d": 0.007}}, "ground_state": {"method": "r²SCAN", "program": "our DFT code", "energy_above_hull_meV_per_atom": 51, "magnetic_order": "none"}, "notes_on_the_results": {"notes": ["Within 1.5 eV of the Fermi level the density of states, per eV and atom and averaged over about 0.1 eV, is highest (1.28) at the upper end of that range. Unaveraged, it is under 0.002, as in a gap or a very light band, from about −2.93 to −0.48 eV.", "The rest of the states lies in shells that aren't named, such as most elements' outer s, or in no orbital, as between the atoms. At the Fermi level it is so large that the named shells are a poor description. Most metals' empty p shells aren't projected on, so their neighbours' counts and shares take in part of that weight."]}, "run_times": {"this_property": ["Our DFT code, r²SCAN single point with density of states (12 atoms, 192 k-points, 980-point k-mesh for the density of states): 4.5 min on 16 vCPUs (Intel Xeon)."]}}